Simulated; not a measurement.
{"formula": "Bi2OS2", "space_group": "P4/nmm", "property": "effective masses", "method": {"name": "r²SCAN+rVV10 without spin–orbit coupling or phonons, as the bare bands' conductivity masses, averaged over each edge's carriers at 300 K", "program": "The DFT code and BoltzTraP2 26.3.1"}, "notes": ["A carrier's mass is the harmonic mean over directions.", "The distance to the next band is the least at one k-point, among the states within 0.1 eV of the edge.", "Spin–orbit coupling on its heavy atoms can change the masses markedly.", "Coordinates of k are in the reciprocal axes of the conventional cell.", "The remaining notes are on the crystal's structure and ground state.", "The ground state's two gaps alone don't show whether spin–orbit coupling has inverted the bands.", "Without spin–orbit coupling, the gap in r²SCAN+rVV10 of a compound of Pb, Bi or Po can be far wider than the real one, as it is in PbTe and Bi₂Te₃.", "With spin–orbit coupling a gap in r²SCAN+rVV10 is usually too narrow, unless the bands are inverted, so it needn't be nearer the real one than the gap without."], "caution": "Some of these results are doubtful; see the notes after them.", "structure": {"origin_choice": 2, "cell": {"a": 3.948, "c": 13.913}, "sites": [["Bi", "2c", 0.25, 0.25, 0.0898], ["Bi", "2c", 0.25, 0.25, 0.6331], ["O", "2a", 0.75, 0.25, 0], ["S", "2c", 0.25, 0.25, 0.3924], ["S", "2c", 0.25, 0.25, 0.8129]], "relaxed_in": "r²SCAN+rVV10", "starting_structure": "a calculated one from the Materials Project"}, "values": {"electron_mass_mₑ": 0.25, "electron_masses_by_direction_mₑ": {"in the ab plane": 0.17, "along c": 23}, "electron_density_of_states_mass_mₑ": 1.5, "effective_density_of_conduction_states_at_300_K_per_cm3": 4.5e+19, "conduction_bottom_at": "near k = (0.47, 0, 0.02)", "distance_to_the_next_conduction_band_eV": 0.0, "hole_mass_mₑ": 0.21, "hole_masses_by_direction_mₑ": {"in the ab plane": 0.14, "along c": 16}, "hole_density_of_states_mass_mₑ": 1.2, "effective_density_of_valence_states_at_300_K_per_cm3": 3.2e+19, "valence_top_at": "near k = (0.47, 0, 0.02)", "distance_to_the_next_valence_band_eV": 0.0}, "ground_state": {"method": "r²SCAN+rVV10", "program": "dft", "energy_above_hull_meV_per_atom": 0, "magnetic_order": "none"}, "notes_on_the_results": {"on_the_method": {"known_error": "Spin–orbit coupling takes much of this crystal's gap, so these masses can be far off, which our tests don't cover."}}, "run_times": {"this_property": ["r²SCAN+rVV10 single point with band energies, 2 runs (10 atoms, 50 k-points): 12 s (bands at 40 k-points) and 13 s (bands at 2 k-points) on 4 vCPUs.", "r²SCAN+rVV10 single point with band energies, 5 runs (10 atoms, 50 k-points): from 10 s (bands at 115 k-points) to 21 s (bands at 320 k-points) on 16 vCPUs, summing to 88 s.", "BoltzTraP2, band interpolation and Boltzmann transport (10 atoms, 6 bands, 631 irreducible k-points): 23 s on 4 vCPUs (AMD EPYC).", "Together these used 27 vCPU-minutes."]}}